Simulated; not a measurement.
{"formula": "Na2Mn(NH2)4", "space_group": "P2_1/c", "property": "surface energy and band edges", "of": {"face": "(0 1 0)", "termination": "half a plane of H, with H at 0.33 Å, H at 0.42 Å, N at 0.51 Å, H at 1.13 Å, N at 1.27 Å, Na at 1.43 Å, H at 1.63 Å, Mn at 1.89 Å, N at 2.33 Å, NaH at 2.73 Å, H at 3.18 Å, N at 3.38 Å, H at 3.52 Å, H at 3.61 Å, N at 3.75 Å, H at 3.95 Å, NaH at 4.40 Å, N at 4.80 Å, Mn at 5.24 Å, H at 5.50 Å, Na at 5.70 Å, N at 5.86 Å, H at 6.00 Å, N at 6.62 Å, H at 6.71 Å, H at 6.80 Å, 2 H at 7.16 Å and H at 7.52 Å beneath it as cut"}, "method": {"name": "r²SCAN on a slab, with HSE06 for the band edges that are marked so", "program": "dft", "known_error": "Magnets with a gap are untested, and on ten faces of other crystals ionisation energies were on average 0.8 eV too low in r²SCAN and 0.4 eV off in HSE06, and up to 1.7 and 1.1 too low."}, "notes": ["The slab was started in the crystal's magnetic order, and no other was tried at the face.", "The moments are sizes, for each element's outermost atoms, however deep those lie. Each is within a sphere whose radius is about 0.4 of its atom's shortest bond, so a change in that bond at the face changes the value by that alone.", "The cut leaves half of one plane on each side, and a face that ends in a whole plane can have very different values.", "The cut breaks 5.1 Na–N (2.51 Å) bonds per nm², for the two new faces together.", "The slab's atoms weren't shaken in DFT, so any distortion that orders the orbitals at the face may have been missed. In our tests with a U on six faces whose ions have a choice of orbitals, shaking lowered two surface energies, by 12 and 23%.", "The slab is bare and stoichiometric. A learned potential (PET-OMat) chose its cut and starting positions, from which r²SCAN relaxed it, with its middle held. A reconstruction may have been missed.", "The remaining notes are on the crystal's structure and ground state.", "r²SCAN can choose the wrong magnetic order, or give one to a crystal that really has none."], "caution": "Some of these results are doubtful; see the notes after them.", "structure": {"cell": {"a": 6.129, "b": 14.361, "c": 7.05, "beta": 115.91}, "sites": [["Na", "4e", 0.2183, 0.1488, 0.3626], ["Na", "4e", 0.2499, 0.5591, 0.0367], ["Mn", "4e", 0.261, 0.1165, 0.8386], ["N", "4e", 0.0065, 0.2126, 0.6437], ["N", "4e", 0.0695, 0.513, 0.2849], ["N", "4e", 0.4604, 0.16, 0.1532], ["N", "4e", 0.5048, 0.0861, 0.7021], ["H", "4e", -0.0025, 0.7483, 0.9827], ["H", "4e", 0.0525, 0.4967, 0.6544], ["H", "4e", 0.1654, 0.7191, 0.871], ["H", "4e", 0.1902, 0.5578, 0.3918], ["H", "4e", 0.3653, 0.6695, 0.3251], ["H", "4e", 0.3606, 0.6347, 0.7368], ["H", "4e", 0.417, 0.225, 0.1847], ["H", "4e", 0.4098, 0.5271, 0.7199]], "relaxed_in": "r²SCAN", "starting_structure": "a calculated one from the Materials Project", "slab": {"atoms": 120, "thickness_A": 28.7, "surface_cell": {"a": 6.13, "b": 7.04, "gamma": 64.3}}}, "values": {"surface_energy_J_per_m2": 0.14, "ionisation_energy_eV": 3.4, "electron_affinity_eV": 1.67, "ionisation_energy_hse06_eV": 4.32, "electron_affinity_hse06_eV": 1.38, "gap_at_face_eV": 1.74, "tensile_surface_stress_averaged_over_directions_N_per_m": 0.3, "outer_atoms_move_out_from_slab_middle_A": {"H": 0.26}, "moment_within_spheres_of_topmost_atoms_μB": {"Mn": 4.01}, "their_moment_within_spheres_in_the_crystal_μB": {"Mn": 3.97}}, "ground_state": {"method": "r²SCAN", "program": "dft", "energy_above_hull_meV_per_atom": 8, "magnetic_order": "antiferromagnetic"}, "notes_on_the_results": {"notes": ["The face is weakly bound and r²SCAN lacks long-range dispersion forces, so its surface energy may be too low.", "The remaining notes are on the crystal's structure and ground state.", "Without a U, the gap in r²SCAN of a compound with moments on an open d shell can be several times too narrow."]}, "run_times": {"this_property": ["The learned potential PET-OMat, first guess at the structure, which DFT may not use (60 atoms): 17 s on 4 vCPUs (AMD EPYC).", "The learned potential PET-OMat, screening and relaxations of candidate slabs, 5 runs: from 9 s (at most 96 atoms) to 26 min (at most 200 atoms, 11 faces) on 16 vCPUs, summing to 41 min.", "r²SCAN relaxation in a fixed cell, 8 runs (spin-polarised, cell with vacuum): from 53 s (60 atoms, 9 k-points, 6 steps) to 7.9 min (180 atoms, 6 k-points, 6 steps) on 16 vCPUs, summing to 29 min.", "r²SCAN single point, 15 runs (spin-polarised): from 15 s (120 atoms, 2 k-points, cell with vacuum) to 3.1 min (180 atoms, 6 k-points, cell with vacuum) on 16 vCPUs, summing to 18 min.", "r²SCAN single point with band energies, 5 runs (spin-polarised): from 16 s (60 atoms, 12 k-points, bands at 1 k-point) to 8.7 min (180 atoms, 6 k-points, bands at 14 k-points, cell with vacuum) on 16 vCPUs, summing to 19 min.", "HSE06 single point, 5 runs (spin-polarised): from 61 s (60 atoms, 4 k-points, cell with vacuum) to 3.5 min (120 atoms, 2 k-points, cell with vacuum) on 16 vCPUs, summing to 10 min.", "Together these used 31 vCPU-hours.", "These runs were for 4 cuts of its faces together."]}}